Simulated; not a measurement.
{"formula": "NaGaCr2O8", "space_group": "C2/m", "property": "Seebeck coefficient against doping and temperature", "of": {"carriers": "holes"}, "method": {"name": "Boltzmann equation at a constant relaxation time, on HSE06's bands with spin–orbit coupling, as our own script fitted them to its levels and r²SCAN's", "program": "The DFT code and BoltzTraP2 26.3.1", "known_error": "In our only tests with gaps over 1 eV in r²SCAN, on three oxides and TiCoSb, whose gaps reach 2.2 eV, it fell short of all 14 measured coefficients, typically by a third."}, "notes": ["BoltzTraP2 interpolated the bands from 328 k-points that symmetry leaves distinct, and misses further points near the edges by about 1 meV.", "Each mass is that of one parabolic band with as many holes and the same conductivity or Seebeck coefficient.", "While one sign of carrier conducts, the coefficient depends on how the relaxation time changes with energy, and not on its length. The second set of values has scattering in proportion to the density of states, which in doped crystals missed measurements by more, nearly always falling short, and sometimes had the wrong sign.", "Doping only moves the Fermi level in the static crystal's bands, which is crude at 10²¹ per cm³. Phonon drag and polarons are left out, and whether the crystal can be so doped or so heated isn't calculated.", "The remaining notes are on the crystal's structure and ground state.", "The gap in r²SCAN is typically 20 to 30% too narrow, by our tests."], "caution": "Some of these results are doubtful; see the notes after them.", "values": {"net_doping_per_cm3": [1e+18, 1e+19, 1e+20, 1e+21], "seebeck_coefficient_microvolt_per_K": {"300 K": [680, 482, 288, 112], "600 K": [755, 556, 358, 164], "900 K": [791, 592, 394, 197]}, "seebeck_coefficient_with_scattering_by_density_of_states_microvolt_per_K": {"300 K": [603, 406, 222, 96], "600 K": [716, 518, 322, 142], "900 K": [758, 560, 362, 168]}, "seebeck_coefficient_by_axis_microvolt_per_K": {"best conducting": {"300 K": [679, 481, 288, 115], "600 K": [760, 562, 364, 172], "900 K": [799, 601, 402, 206]}, "second": {"300 K": [686, 488, 293, 108], "600 K": [745, 547, 348, 148], "900 K": [770, 572, 373, 172]}, "third": {"300 K": [642, 445, 254, 100], "600 K": [735, 537, 340, 155], "900 K": [801, 604, 407, 222]}}, "conductivity_over_relaxation_time_1e18_per_ohm_m_s": {"300 K": [0.012, 0.12, 1.2, 11], "600 K": [0.011, 0.11, 1.1, 10], "900 K": [0.0097, 0.097, 0.96, 9.1]}, "conductivity_over_relaxation_time_by_axis_1e18_per_ohm_m_s": {"best conducting": {"300 K": [0.023, 0.23, 2.3, 22], "600 K": [0.021, 0.21, 2.1, 20], "900 K": [0.019, 0.19, 1.9, 19]}, "second": {"300 K": [0.012, 0.12, 1.2, 11], "600 K": [0.01, 0.1, 1.0, 9.7], "900 K": [0.0086, 0.086, 0.86, 7.8]}, "third": {"300 K": [0.0016, 0.016, 0.15, 1.1], "600 K": [0.0011, 0.011, 0.11, 0.96], "900 K": [0.00097, 0.0097, 0.096, 0.89]}}, "fermi_level_below_the_valence_band_top_eV": {"300 K": [-0.13, -0.07, -0.01, 0.08], "600 K": [-0.33, -0.21, -0.09, 0.05], "900 K": [-0.54, -0.37, -0.18, 0.01]}, "conductivity_mass_in_electron_masses": {"300 K": [2.3, 2.3, 2.3, 2.5], "600 K": [2.6, 2.6, 2.6, 2.7], "900 K": [2.9, 2.9, 2.9, 3.1]}, "seebeck_mass_in_electron_masses": {"300 K": [4.2, 4.2, 4.3, 4.1], "600 K": [3.8, 3.8, 3.8, 3.5], "900 K": [3.3, 3.3, 3.3, 3.1]}, "highest_power_factor_over_relaxation_time_1e10_W_per_m_K2_s": {"300 K": 16, "600 K": 28, "900 K": 35}, "doping_at_that_power_factor_per_cm3": {"300 K": 6e+20, "600 K": 9e+20, "900 K": 1e+21}, "seebeck_coefficient_at_that_power_factor_microvolt_per_K": {"300 K": 154, "600 K": 177, "900 K": 197}, "gap_of_these_bands_eV": 3.61}, "structure": {"cell": {"a": 8.435, "b": 5.461, "c": 6.819, "beta": 90.57}, "sites": [["Na", "2a", 0, 0, 0], ["Ga", "2c", 0, 0, 0.5], ["Cr", "4i", 0.3624, 0, 0.7254], ["O", "4i", 0.2295, 0, 0.5501], ["O", "4i", 0.281, 0, 0.934], ["O", "8j", 0.026, 0.2474, 0.294]], "relaxed_in": "r²SCAN", "starting_structure": "a calculated one from the Materials Cloud three-dimensional crystals database, as copied in the data set Massive Atomic Diversity"}, "ground_state": {"method": "r²SCAN", "program": "dft", "energy_above_hull_meV_per_atom": 0, "magnetic_order": "none"}, "notes_on_the_results": {"notes": ["The bands are r²SCAN's, corrected by a fit to HSE06's own levels at 44 k-points. Near the edges the fit misses a point that is left out of it by about 2 meV, on average.", "The bands have a gap of 3.61 eV, against a gap of 2.50 eV in r²SCAN with spin–orbit coupling.", "Within 0.3 eV of their top, the valence bands have maxima at the zone-boundary point k = (0, 0, 0.5) (one valley) and at Γ (one valley, 0.25 eV lower). Here k is in the reciprocal axes of the conventional cell. Valleys with a barrier of under 15 meV between them count as one.", "The values without an axis are for grains of all orientations side by side. In so low a symmetry the axes are the conductivity's principal ones, which are found anew at each doping and temperature. It can conduct under 5% as well along the third as it does at best, so the coefficient there is of little use.", "The highest power factor is sought among the dopings of 10¹⁷ to 10²¹ per cm³ that give the coefficient the carriers' own sign, and leave the Fermi level within 0.5 eV of the gap. At 900 K it is still rising at one of those limits."]}, "run_times": {"this_property": ["r²SCAN+SOC single point with band energies, 5 runs (12 atoms, 60 k-points): from 5 s (bands at 12 k-points) to 18 s (bands at 131 k-points) on 16 vCPUs (AMD EPYC), summing to 59 s.", "Gaussian-process model of a hybrid's correction to the bands, 3 runs: 2 s each on 4 vCPUs (AMD EPYC), summing to 6 s.", "HSE06+SOC single point with band energies, 2 runs (12 atoms, 30 k-points, light settings): 45 s (bands at 14 k-points) and 53 s (bands at 18 k-points) on 16 vCPUs (AMD EPYC).", "BoltzTraP2, band interpolation and Boltzmann transport (12 atoms, 11 bands, 328 irreducible k-points): 4 s on 4 vCPUs (AMD EPYC).", "BoltzTraP2, band interpolation and search for valleys (12 atoms, 11 bands, 328 irreducible k-points): 2 s on 4 vCPUs (AMD EPYC).", "Together these used 43 vCPU-minutes."]}}